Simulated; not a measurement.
{"formula": "RbSrCl3", "space_group": "Pm-3m", "property": "band gap under pressure", "method": {"name": "r²SCAN+rVV10, from cells of slightly less and more volume with the shape and atoms relaxed, at 0 K", "program": "dft", "known_error": "In our tests of r²SCAN on nine mostly stiff crystals without moments, the gap's dE/d ln V was on average 1.0 eV from the measured one and its dE/dP 7 meV per GPa, though a soft crystal's error per GPa can be many times that."}, "notes": ["The remaining notes are on the crystal's structure and ground state.", "The gap of a halide in r²SCAN+rVV10 is typically 25 to 35% too narrow, by our tests."], "caution": "The crystal's structure or ground state is in some doubt; see the notes after the results.", "structure": {"cell": {"a": 5.606}, "sites": [["Rb", "1a", 0, 0, 0], ["Sr", "1b", 0.5, 0.5, 0.5], ["Cl", "3c", 0, 0.5, 0.5]], "relaxed_in": "r²SCAN+rVV10", "starting_structure": "a calculated one from the Materials Cloud three-dimensional crystals database, as copied in the data set Massive Atomic Diversity"}, "values": {"gap_slope_with_pressure_meV_per_GPa": 92.7, "gap_slope_with_log_volume_eV": -2.25, "least_direct_gap_slope_with_log_volume_eV": -1.9, "hydrostatic_bulk_modulus_GPa": 24.3}, "ground_state": {"method": "r²SCAN+rVV10", "program": "dft", "energy_above_hull_meV_per_atom": 96, "band_gap_eV": 5.3, "magnetic_order": "none"}, "notes_on_the_results": {"notes": ["With 2% less and more volume (steps of 0.02 in ln V), and the shape and atoms relaxed, the pressure changes by +0.51 and −0.46 GPa, which is a bulk modulus of 24.3 GPa.", "The r²SCAN+rVV10 gap changes by +45 meV when squeezed and by −45 meV when stretched, so dE/d ln V is −2.25 eV and dE/dP is 92.7 meV per GPa.", "The least direct gap changes by +38 meV when squeezed and by −38 meV when stretched, so its dE/d ln V is −1.90 eV and its dE/dP is 78.2 meV per GPa.", "The remaining notes are on the crystal's structure and ground state.", "Another structure of this formula, one built by analogy with a form of RbSrI₃, in space group Cmcm, lies 67 meV per atom below the crystal."]}, "run_times": {"this_property": ["r²SCAN+rVV10 relaxation in a fixed cell (5 atoms, 256 k-points, 1 step): 6 s on 4 vCPUs (Intel Xeon 6975P-C).", "r²SCAN+rVV10 relaxation in a fixed cell, 2 runs (5 atoms, 256 k-points, 1 step): 12 to 13 s each on 4 vCPUs (Intel Xeon).", "r²SCAN+rVV10 single point with band energies, 3 runs (5 atoms, 54 k-points): from 11 s (bands at 18 k-points) to 12 s (bands at 26 k-points) on 4 vCPUs (Intel Xeon), summing to 35 s.", "Together these used 4.4 vCPU-minutes."]}}